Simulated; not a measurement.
{"material": "amorphous Al₅₃Hf₂₉Si₁₈ oxide", "nominal_atomic_percent": {"Al": 19.38, "Hf": 10.6, "O": 63.44, "Si": 6.58}, "how_its_cells_were_made": "The learned potential PET-MAD-S 1.6 cooled 6 melts of about 103 atoms (starting temperature 3900 to 4400 K) at 86 to 98 K/ps, with its pressure corrected to DFT's, to 45% of their starting temperature, and then to 300 K in a few ps. VASP, in r²SCAN+rVV10 without spin, then relaxed each glass's atoms and volume at 0 K. Springs kept the hot anions from pairing. So fast a quench leaves more disorder than a real glass has, and the composition may really crystallise or unmix.", "cell": "Number 5 of 6. One cell's values scatter about the glass's.", "atoms_in_the_cell": {"Al": 20, "Hf": 11, "O": 66, "Si": 7}, "structure": {"method": "A learned potential's quench, last relaxed in r²SCAN+rVV10 by our DFT code.", "cubic_cell_side_angstrom": 10.891, "positions_angstrom": {"Al": [[7.6, 9.47, 8.94], [5.8, 3.43, 0.04], [1.39, 3.13, 4.87], [8.3, 10.75, 1.89], [10.48, 0.44, 0.79], [1.64, 6.87, 5.96], [3.39, 4.59, 6.1], [6.15, 2.11, 3.24], [4.88, 2.76, 8.4], [0.53, 0.24, 3.47], [7.84, 3.96, 8.73], [10.8, 1.44, 6.37], [5.74, 10.14, 3.06], [6.56, 5.74, 1.15], [7.24, 2.57, 5.93], [0.68, 9.87, 7.07], [7.97, 4.72, 3.79], [4.18, 1.5, 0.85], [9.01, 6.61, 9.95], [4.86, 8.51, 8.18]], "Hf": [[1.73, 5.79, 3.24], [9.16, 3.45, 0.95], [8.63, 10.35, 4.92], [2.63, 0.3, 8.82], [10.6, 9.05, 10.17], [2.7, 9.91, 1.4], [3.12, 9.29, 4.92], [9.95, 4.71, 6.99], [0.67, 5.18, 10.35], [3.59, 6.36, 0.66], [5.1, 6.59, 3.95]], "O": [[0.99, 9.5, 8.75], [1.91, 10.01, 3.38], [9.64, 5.17, 0.01], [8.88, 5.58, 5.06], [8.61, 5.55, 8.58], [8.08, 3.69, 6.99], [6.53, 7.24, 5.24], [4.97, 1.56, 4.37], [0.75, 9.89, 0.82], [6.36, 9.08, 10.15], [4.56, 8.48, 6.35], [5.64, 2.42, 1.58], [3.06, 2.85, 5.61], [9.18, 4.13, 2.73], [4.64, 8.8, 3.6], [7.33, 4.2, 0.64], [2.86, 0.44, 10.85], [2.67, 7.22, 4.49], [2.7, 5.58, 9.8], [5.49, 7.33, 1.24], [7.71, 7.01, 0.35], [3.69, 1.6, 7.76], [6.6, 8.89, 7.55], [1.3, 3.66, 3.13], [4.5, 10.87, 1.89], [8.67, 2.72, 9.76], [0.75, 1.26, 2.0], [3.69, 5.87, 2.61], [0.78, 1.39, 4.72], [6.71, 5.69, 2.94], [9.2, 9.93, 0.59], [4.69, 5.2, 5.17], [3.61, 0.09, 5.73], [6.61, 9.83, 4.99], [0.35, 4.67, 8.47], [2.74, 6.21, 7.15], [8.26, 1.23, 5.61], [4.01, 4.31, 7.84], [9.1, 8.32, 5.02], [2.97, 2.64, 1.46], [9.05, 1.42, 1.31], [1.31, 0.63, 7.27], [10.89, 3.28, 5.95], [0.03, 6.76, 3.74], [8.19, 0.19, 8.86], [1.58, 8.69, 6.17], [7.05, 3.28, 4.28], [1.84, 4.96, 5.19], [5.62, 2.3, 6.69], [3.84, 9.75, 8.67], [4.67, 2.22, 10.16], [3.09, 8.26, 0.57], [5.08, 5.02, 0.36], [10.57, 0.74, 9.96], [10.2, 10.5, 6.19], [9.72, 10.59, 3.22], [6.22, 3.7, 9.14], [10.84, 7.11, 10.19], [8.9, 8.33, 9.2], [7.0, 9.33, 1.88], [4.68, 6.9, 8.84], [0.47, 3.36, 0.58], [1.63, 5.82, 1.22], [9.89, 1.93, 7.75], [10.77, 6.57, 6.31], [7.07, 0.54, 3.03]], "Si": [[3.59, 5.78, 8.46], [1.44, 2.76, 1.76], [6.66, 8.3, 0.63], [9.83, 6.92, 4.93], [9.31, 1.34, 9.08], [6.17, 8.59, 5.95], [4.22, 1.62, 5.87]]}}, "density": {"method": "The volume that VASP's r²SCAN+rVV10 gave after the learned potential's quench.", "known_error": "It was 4% from the measured density (root mean square) in 45 oxide glasses and dense films.", "g_per_cm3": 4.83}, "thermal_conductivity": {"method": "Calculated by the harmonic theory of Allen and Feldman, in r²SCAN+rVV10 without spin, by our plane-wave PAW DFT code. That relaxed the cell's atoms again at its volume, to 0.003 eV/Å, and found its force constants by perturbation theory, at 500 eV and Γ. They were interpolated to 4×4×4 wavevectors, with the long-ranged forces of the Born charges. A mode's diffusivity sums its couplings to the others by the heat flux, and we gave that sum's delta function a Gaussian's standard deviation of 1.4 meV, which is four spacings of the lower half of the modes. The modes have Bose–Einstein statistics, and the structure is frozen at every temperature. Anharmonicity, the long free paths of sound waves, any electrons' heat and a film's interfaces are left out.", "known_error": "It usually reads low, and it failed its check on films. For about 55 bulk oxide glasses at room temperature, it gave a median 0.8 of the measured value, and 0.65 to 1.1 for eight in ten. About a quarter of those were measured as diffusivities, which we multiplied by our own heat capacities. For 19 oxide and nitride films the median was 0.8 too, but that range was 0.5 to 1.6, and it predicted the changes between one laboratory's films no better than assuming none. In–Zn and In–Ga–Zn oxides read 0.45 to 0.75, and no oxide of Hf or Zr could be checked. Other temperatures are nearly unchecked, and the cold values can be much lower still, as Si₃N₄'s was at 100 K.", "at_300_k_w_per_m_k": 0.893, "along_x_y_and_z_at_300_k_w_per_m_k": [0.842, 0.924, 0.914], "by_temperature_w_per_m_k": {"100 K": 0.391, "150 K": 0.569, "200 K": 0.708, "250 K": 0.814, "300 K": 0.893, "400 K": 0.999, "500 K": 1.06, "600 K": 1.1}}, "dielectric_response": {"method": "Perturbation theory in r²SCAN+rVV10 by our DFT code, on a shifted 2×2×2 mesh, with the ions' part from the harmonic modes at Γ. One soft mode can dominate that part in a cell.", "known_error": "These weren't themselves checked against measurements. In 356 oxide cells both constants were a median 2% above those of a method in VASP, whose static constant erred by about 25% against measured oxides. That one was 1.6 to 1.8 times too high for five of nine films with much La or Zr, and only 0.4 to 0.6 of the four highest measured constants, those of Nb₂O₅, SrTa₂O₆, LaLuO₃ and a bismuth borate.", "electronic_dielectric_constant": 3.03, "static_dielectric_constant": 9.56, "mean_born_charges_e": {"Al": 2.88, "Hf": 4.56, "O": -1.99, "Si": 3.36}}, "run_times": ["r²SCAN+rVV10 relaxation, perturbation theory with a field and Allen–Feldman sums in our DFT code (104 atoms): 536 s on 16 vCPUs (AMD EPYC)."]}